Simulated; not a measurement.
{"formula": "ZrTa3Nb4", "space_group": "P4/mmm", "property": "electric field gradients and quadrupole couplings", "method": {"name": "r²SCAN", "program": "dft", "known_error": "In our tests on 74 crystals, 83 quadrupole couplings of various elements lay typically 10% from the measured ones, and within 25% four times in five, though small ones can be far off."}, "notes": ["The gradients are for atoms at rest. Vzz is the tensor's principal value of largest size. A coupling is the size of eQVzz/h, for the isotope's tabulated quadrupole moment Q (Stone, IAEA, INDC(NDS)-0833, 2021). A site's number counts its element's sites in the structure's order.", "Spin–orbit coupling is left out, which can move the gradients at and beside Ta. In our tests it moved some heavy elements' by next to nothing, and Bi's in Bi₂Se₃ by over half."], "caution": "Some of these results are doubtful; see the notes after them.", "values": {"sites": {"Zr": {"Vzz_1e21_V_per_m2": null}, "Ta1": {"Vzz_1e21_V_per_m2": 6.42, "asymmetry": 0.0, "isotope": "181Ta", "quadrupole_coupling_size_MHz": 492, "highest_NQR_line_MHz": 105}, "Ta2": {"Vzz_1e21_V_per_m2": -4.0, "asymmetry": 0.0, "isotope": "181Ta", "quadrupole_coupling_size_MHz": 307, "highest_NQR_line_MHz": 65.7}, "Ta3": {"Vzz_1e21_V_per_m2": 1.35, "asymmetry": 0.0, "isotope": "181Ta", "quadrupole_coupling_size_MHz": 103, "highest_NQR_line_MHz": 22.2}, "Nb": {"Vzz_1e21_V_per_m2": -3.08, "asymmetry": 0.77, "Vzz_axis": "at right angles to c", "isotope": "93Nb", "quadrupole_coupling_size_MHz": 23.8, "highest_NQR_line_MHz": 3.78}}}, "structure": {"cell": {"a": 4.703, "c": 6.709}, "sites": [["Zr", "1a", 0, 0, 0], ["Ta", "1b", 0, 0, 0.5], ["Ta", "1c", 0.5, 0.5, 0], ["Ta", "1d", 0.5, 0.5, 0.5], ["Nb", "4i", 0, 0.5, 0.2587]], "relaxed_in": "r²SCAN", "starting_structure": "a calculated one from the Alexandria database"}, "ground_state": {"method": "r²SCAN", "program": "dft", "energy_above_hull_meV_per_atom": 58, "magnetic_order": "none"}, "notes_on_the_results": {"notes": ["In 10²¹ V/m², Vzz comes out as −0.77 (asymmetry 0.00) at Zr. That isn't given as a value, since it changes much with the k-points.", "By Löwdin's projections, Nb's d orbitals hold 4.41 electrons, and dxy + dx²−y² − (dxz + dyz)/2 − dz² is −0.02, with z along the axis of Vzz. These counts move charge from anions to cations, so they compare only between sites with like neighbours, and to about 0.03 electron. A positive imbalance makes Vzz more positive, but uneven p orbitals, which aren't counted, often outweigh it.", "At Ta1, Ta2 and Ta3, a coarser mesh of k-points may change the gradient by up to a quarter, or by 0.04 × 10²¹ V/m² where it is small."]}, "run_times": {"this_property": ["r²SCAN single point with electric field gradients (8 atoms, 2,592 k-points): 13 s on 16 vCPUs (AMD EPYC).", "r²SCAN single point with electric field gradients (8 atoms, 1,280 k-points): 20 s on 4 vCPUs (AMD EPYC).", "r²SCAN single point (8 atoms, 576 k-points): 21 s on 4 vCPUs (AMD EPYC).", "Together these used 6.2 vCPU-minutes."]}}